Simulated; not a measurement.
{"formula": "CdIn4As4Se", "space_group": "R3m", "property": "a calculation that gave no result", "of": {"calculation": "a switching path"}, "method": {"name": "a switching path, for the crystal as relaxed in r²SCAN+rVV10", "program": "The DFT code for the ground state"}, "caution": "The crystal's structure or ground state is in some doubt; see the notes after the results.", "structure": {"cell": {"a": 4.299, "c": 52.852}, "sites": [["Cd", "3a", 0, 0, 0], ["In", "3a", 0, 0, 0.1983], ["In", "3a", 0, 0, 0.3986], ["In", "3a", 0, 0, 0.5978], ["In", "3a", 0, 0, 0.7984], ["As", "3a", 0, 0, 0.049], ["As", "3a", 0, 0, 0.2484], ["As", "3a", 0, 0, 0.4488], ["As", "3a", 0, 0, 0.8486], ["Se", "3a", 0, 0, 0.6474]], "relaxed_in": "r²SCAN+rVV10", "starting_structure": "a calculated one, made by putting other elements into a structure from the Materials Project or the Crystallography Open Database and relaxing it with the learned potential PET-OMat"}, "ground_state": {"method": "r²SCAN+rVV10", "program": "dft", "energy_above_hull_meV_per_atom": 8, "magnetic_order": "none"}, "notes_on_the_results": {"notes": ["The polarisation would be the change from a reference, a non-polar structure halfway to the reversed crystal, and each one that DFT was given couldn't be relaxed, or changed too far as it relaxed. The search found only far references, which take a large shear, or a shift of over 1.2 Å for some atom or 0.56 Å as a root mean square. A real crystal may well not switch by so long a route. In r²SCAN+rVV10 the crystal's own gap is only 0.14 eV, under our limit of 0.15 eV, below which a Berry phase may not be converged.", "The remaining notes are on the crystal's structure and ground state.", "In r²SCAN+rVV10, a gap as narrow as this crystal's is often half the real one, or less."]}, "run_times": {"this_calculation": ["r²SCAN+rVV10 relaxation, 3 runs (10 atoms): from 26 s (392 k-points, 4 steps) to 37 s (192 k-points, 8 steps) on 16 vCPUs (AMD EPYC), summing to 99 s."]}}